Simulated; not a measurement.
{"formula": "HgCd2Se2S", "space_group": "Cmc2_1", "property": "point defect", "of": {"defect": "F on Se's site"}, "method": {"name": "HSE06 supercell at one k-point, with the atoms held where r²SCAN+rVV10 left them after a search in PBEsol, and corrected for its size", "program": "VASP 6.6.1, with our DFT code for the band gap and the permittivities, and pydefect 0.10.1 for the correction", "known_error": "Twenty donors' levels were 0.13 eV from measured ones on average, but the eight deeper than 0.1 eV were 0.3 off and the worst 1.2."}, "notes": ["Charges from +1 to −1 were calculated, in a supercell of 48 atoms whose images lie 10.2 Å apart. There, at one mean-value k-point, away from Γ, VASP relaxed twelve defect structures with PBEsol, and then, with r²SCAN+rVV10, the best at each charge that the defect held. A relaxation stops, often at its first step in the second functional, once it is predicted to gain under 4 meV more in the first or 8 meV in the second, and that gain is counted. One that runs out of steps may have up to 50 meV left. The size correction (after Kumagai and Oba) uses a static permittivity of 11.9 to 12.7 by axis.", "Only the nearest neighbours are listed, so longer bonds may be left out.", "A shallow level's depth isn't the hybrid's own, since the model takes its mass and permittivity from the study in r²SCAN.", "The remaining notes are on the crystal's structure and ground state.", "Without spin–orbit coupling, a narrow gap in r²SCAN+rVV10 of a compound of Sb, Te, Hg or Tl can be too wide as well as too narrow."], "structure": {"cell": {"a": 12.792, "b": 7.381, "c": 6.971}, "sites": [["Hg", "4a", 0, 0.1589, 0], ["Cd", "8b", 0.162, 0.328, 0.4823], ["Se", "8b", 0.166, 0.3331, 0.8616], ["S", "4a", 0, 0.1644, 0.3664]], "relaxed_in": "r²SCAN+rVV10", "starting_structure": "a calculated one from the Alexandria database"}, "values": {"host_band_gap_eV": 1.2, "stable_charges": [1, 0], "transition_levels": [{"charges": "+1/0", "above_valence_band_eV": 1.2, "below_conduction_band_eV": 0.0, "kind": "shallow donor"}]}, "ground_state": {"method": "r²SCAN+rVV10", "program": "our DFT code", "energy_above_hull_meV_per_atom": 29, "magnetic_order": "none"}, "notes_on_the_results": {"notes": ["VASP then ran HSE06 on two of the defect's structures and on the perfect cell, with the atoms held. Those are the states that were stable in r²SCAN or might become so, and the hybrid hasn't tested any other charge. The valence-band top is the perfect cell's highest level, moved by r²SCAN's step from its k-point to the true top, and the gap of 1.2 eV is HSE06's by our DFT code. These values leave out spin–orbit coupling, which narrows the ground state's gap by 0.07 eV.", "As the Fermi level rises through the gap, the defect's charge goes from +1 to 0. (+1/0) is shallow: no deeper state of its electron was found, and a hydrogen-like model with a calculated band mass of 0.095 free-electron masses binds it by under 0.01 eV. No negative state was found to be stable in the gap (though the crossing (+1/−1) lies only 0.29 eV inside the conduction band).", "Counting from the valence-band top, the study from r²SCAN+rVV10's energies, in the same gap, has (+1/−1) at 1.18 eV.", "At a charge of +1, it has 3 Cd at 2.34 to 2.37 Å, where Se had 3 Cd at 2.64 Å and 1 Hg at 2.66 Å (of which 1 Hg is now 3.89 Å away), and lies 0.6 Å off the site."]}, "run_times": {"this_property": ["Our DFT code, r²SCAN single point, 2 runs (12 atoms): 11 s (36 k-points) and 65 s (120 k-points) on 4 vCPUs.", "Our DFT code, r²SCAN single point with band energies (12 atoms, 72 k-points, bands at 84 k-points): 24 s on 16 vCPUs (AMD EPYC).", "Our DFT code, r²SCAN single point with band energies, 2 runs (12 atoms, bands at 4 k-points): 29 s (64 k-points) and 42 s (72 k-points) on 4 vCPUs.", "Our DFT code, HSE06 single point (12 atoms, 60 k-points): 2.4 min on 16 vCPUs (AMD EPYC).", "Our DFT code, r²SCAN DFPT Γ-point phonons, permittivity and Born charges with their ground state (12 atoms, 120 k-points, further k-points of its own for the field's response): 3.2 min on 16 vCPUs (AMD EPYC).", "pydefect, finite-size charge corrections, 13 runs: 2 s each on 4 vCPUs, summing to 26 s.", "Its runs, timed or not, include those on the perfect crystal, and the semilocal search for the defect's structures."]}}